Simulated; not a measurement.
{"formula": "ZnGeO3", "space_group": "R3c", "property": "point defect", "of": {"defect": "Sm on Zn's site"}, "method": {"name": "HSE06 supercell at one k-point, with the atoms held where r²SCAN left them after a search in PBEsol, and corrected for its size, with the 4f electrons of Sm held in the core, as many as Sm³⁺ has", "program": "VASP 6.6.1, with our DFT code for the band gap and the permittivities, and pydefect 0.10.1 for the correction", "known_error": "This sort of defect wasn't checked systematically, but donors' levels deeper than 0.1 eV were 0.3 eV from measured ones on average, and anion vacancies' 0.5 eV; any level at which the 4f shell of Sm gains or loses an electron is missing, and so is any charge that needs one."}, "notes": ["Charges from +1 to −1 were calculated, in a supercell of 80 atoms whose images lie 10.0 Å apart. There, at one mean-value k-point, away from Γ, VASP relaxed ten defect structures with PBEsol, and then, with r²SCAN, the best at each charge that the defect held. A relaxation stops, often at its first step in the second functional, once it is predicted to gain under 4 meV more in the first or 8 meV in the second, and that gain is counted. One that runs out of steps may have up to 50 meV left. The size correction (after Kumagai and Oba) uses a static permittivity of 14 to 26 by axis.", "Only the nearest neighbours are listed, so longer bonds may be left out.", "The remaining notes are on the crystal's structure and ground state.", "The gap of an oxide of Zn, Cd, In or tetravalent Sn in r²SCAN is often half the real one."], "caution": "Some of these results are doubtful; see the notes after them.", "values": {"host_band_gap_eV": 3.68, "stable_charges": [1, 0], "transition_levels": [{"charges": "+1/0", "above_valence_band_eV": 3.67, "below_conduction_band_eV": 0.01, "kind": "shallow donor"}]}, "structure": {"cell": {"a": 5.016, "c": 13.051}, "sites": [["Zn", "6a", 0, 0, 0], ["Ge", "6a", 0, 0, 0.2238], ["O", "18b", 0.0542, 0.345, 0.2967]], "relaxed_in": "r²SCAN", "starting_structure": "a calculated one from the Open Quantum Materials Database"}, "ground_state": {"method": "r²SCAN", "program": "our DFT code", "energy_above_hull_meV_per_atom": 81, "magnetic_order": "none"}, "notes_on_the_results": {"notes": ["VASP then ran HSE06 on two of the defect's structures and on the perfect cell, with the atoms held. Those are the states that were stable in r²SCAN or might become so, and the hybrid hasn't tested any other charge. The valence-band top is the perfect cell's highest level, moved by r²SCAN's step from its k-point to the true top, and the gap of 3.7 eV is HSE06's by our DFT code.", "As the Fermi level rises through the gap, the defect's charge goes from +1 to 0. (+1/0) is shallow: no deeper state of its electron was found, and a hydrogen-like model with a calculated band mass of 0.26 free-electron masses binds it by roughly 0.012 eV. No negative state was found to be stable in the gap.", "Counting from the valence-band top, the study from r²SCAN's energies, in the same gap, has (+1/0) shallow, about 0.012 eV from the conduction-band bottom by a hydrogen-like model.", "At a charge of +1, it has 9 O at 2.18 to 2.62 Å, where Zn had 6 O at 1.97 to 2.28 Å, and lies 0.4 Å off the site.", "In HSE06 some of the charge is in a band at a charge of 0, so that state is left out.", "The 4f electrons of Sm are held in the core, so any band edge, level or trapping that they would bring is left out. At a charge of −1 the extra electrons spread widely from each of the search's usual starting structures that settled in PBEsol, whose conduction band lies too low. So four distorted starting structures were relaxed again at a k-point where that band lies 0.81 eV higher. None gave a settled structure with those electrons localised in the gap. A DX centre isn't ruled out.", "These further numbers aren't settled. A state at a charge of 0 isn't counted, since some of the charge is in a band. If it is counted, then by HSE06's own states, at +1 and 0, (+1/0) lies 0.73 eV inside the conduction band. The energy of so spread an electron depends on the cell. At its one k-point, the perfect crystal's lowest empty level lies 0.94 eV above the conduction-band bottom, and the electron gains up to 0.17 eV by exchange with itself.", "A shallow level's depth isn't the hybrid's own, since the model takes its mass and permittivity from the study in r²SCAN. HSE06 often makes so wide a gap too narrow, by a few tenths of an eV or, in the widest, by over 2 eV, so levels may lie further from one edge or both than is given, and one just inside the true gap may be missed.", "The remaining notes are on the crystal's structure and ground state.", "Another structure of this formula, one from the Materials Project in space group R-3, lies 65 meV per atom below the crystal."]}, "run_times": {"this_property": ["Our DFT code, r²SCAN single point (10 atoms, 98 k-points): 5 s on 4 vCPUs (Intel Xeon 6975P-C).", "Our DFT code, HSE06 single point (10 atoms, 98 k-points): 15 s on 16 vCPUs (AMD EPYC).", "Our DFT code, r²SCAN single point with band energies (10 atoms, 6×6×6 k-mesh, bands at 4 k-points): 7 s on 4 vCPUs (AMD EPYC).", "Our DFT code, r²SCAN DFPT Γ-point phonons, permittivity and Born charges with their ground state (10 atoms, 162 k-points, further k-points of its own for the field's response): 2.2 min on 4 vCPUs (AMD EPYC 7R43).", "pydefect, finite-size charge corrections, 13 runs: 2 to 3 s each on 4 vCPUs, summing to 27 s.", "Its runs, timed or not, include those on the perfect crystal, and the semilocal search for the defect's structures."]}}